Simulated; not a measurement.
{"formula": "Sr2CoTeO6", "space_group": "P2_1/c", "property": "pair of antisites", "of": {"defect": "two of Co, Sr and Te on each other's sites", "charge": 0}, "method": {"name": "r²SCAN+U (U = 2.3 eV on Co) supercell, relaxed in a fixed cell", "program": "dft", "known_error": "It wasn't checked against measurement; in our tests larger cells changed it by up to 0.52 eV, and may change it by more where the two atoms aren't neighbours or leave their sites."}, "notes": ["Only the neutral defect was calculated, though in a crystal with a gap a charged one may cost less.", "The values leave out spin–orbit coupling.", "The remaining notes are on the crystal's structure and ground state.", "In our tests on oxides, the gap in r²SCAN with a U missed measured ones by 0.5 eV on average, and was about as often too wide as too narrow.", "r²SCAN+U can choose the wrong magnetic order, or give one to a crystal that really has none."], "caution": "Some of these results are doubtful; see the notes after them.", "values": {"energy_to_exchange_two_nearby_atoms_eV": null}, "structure": {"cell": {"a": 5.654, "b": 5.622, "c": 9.744, "beta": 125.37}, "sites": [["Sr", "4e", 0.2533, 0.0151, 0.7503], ["Co", "2a", 0, 0, 0], ["Te", "2d", 0.5, 0, 0.5], ["O", "4e", 0.2047, 0.0064, 0.261], ["O", "4e", 0.269, 0.7174, 0.0293], ["O", "4e", 0.3143, 0.2374, 0.0295]], "relaxed_in": "r²SCAN+U (U = 2.3 eV on Co)", "starting_structure": "a calculated one from the Materials Project"}, "ground_state": {"method": "r²SCAN+U", "program": "dft", "energy_above_hull_meV_per_atom": 0, "magnetic_order": "antiferromagnetic"}, "notes_on_the_results": {"notes": ["Those differ slightly, which adds to the error of any difference between the runs, and can by itself fail a check.", "Its energy isn't settled. One Sr lies 6.5 Å away, about as far as the supercell reaches, yet its bond to one O, which is 4.2 Å from the defect, goes from 2.85 to 3.10 Å. So the distortion may be that of the defect and its copies together, and a lone one's may differ. In a supercell of 80 atoms that repeats every 11.2 Å, the calculation gave 2.91 eV for the exchange of Co–Sr (3.47 Å). A lone swap's energy in this crystal may be very different, so nothing here counts as a value. A learned potential (PET-OMat) gave DFT its first guess."]}, "run_times": {"this_property": ["The learned potential PET-OMat, relaxations of a supercell with an antisite pair (80 atoms, 20 defect positions): 2.3 min on 16 vCPUs (AMD EPYC).", "r²SCAN+U relaxation in a fixed cell, 21 runs (80 atoms, 9 k-points, spin-polarised): from 99 s (5 steps) to 6.2 min (8 steps) on 16 vCPUs (AMD EPYC), summing to 66 min.", "r²SCAN+U single point, 25 runs (80 atoms, spin-polarised): from 82 s (16 k-points) to 5.8 min (9 k-points) on 16 vCPUs (AMD EPYC), summing to 60 min.", "r²SCAN+U single point, 2 runs (40 atoms, spin-polarised): 48 s (18 k-points) and 96 s (32 k-points) on 4 vCPUs.", "r²SCAN+U single point (80 atoms, 9 k-points, spin-polarised): 31 min on 16 vCPUs (AMD EPYC).", "Together these used 42 vCPU-hours.", "Its runs, timed or not, include those on the perfect crystal."]}}